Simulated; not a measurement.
{"formula": "HfNbAl2", "space_group": "P4/mmm", "property": "optical response and colour of a metal", "method": {"name": "r²SCAN", "program": "dft", "known_error": "In our tests on 21 metals, its reflectance near 633 nm missed the measured one by 4 percentage points in the median, but by 19 to 28 in copper, TiN and AuAl₂, and in an earlier test by 38 in VN."}, "notes": ["The spectrum is that of independent particles, without local fields or spin–orbit coupling. The free electrons' damping isn't calculated, but taken as 0.1 eV. The transitions between bands are smeared by 0.1 eV, and their lifetimes, which would smooth peaks and dips, are left out.", "A reflectance is a flat surface's at normal incidence, and the colour is that of its mirror reflection in daylight. They and ε are means over polarisations. The film is free-standing and has that mean ε, and the sunlight is AM1.5G. The sphere is far smaller than the wavelength, and a value for a range is a mean over photon energy. The dip is the lowest clear local minimum from 390 to 750 nm, and its place is only rough.", "The lowest plasmon is taken as the first energy at which ε₁ rises through zero with an ε₂ under 2, or under 5 if that zero is sharp. The strongest peak of energy loss can lie far higher. Over 8 eV ε₁ often grazes zero, so the plasmon can be many eV wide, and another zero could have counted. Its energy hasn't been tested against measurement."], "structure": {"cell": {"a": 4.11, "c": 4.166}, "sites": [["Hf", "1a", 0, 0, 0], ["Nb", "1c", 0.5, 0.5, 0], ["Al", "2e", 0, 0.5, 0.5]], "relaxed_in": "r²SCAN", "starting_structure": "a calculated one from the Alexandria database"}, "values": {"unscreened_plasma_energy_of_free_electrons_eV": 5.65, "least_unscreened_plasma_energy_over_polarisations_eV": 5.56, "polarisation_of_plasmon_and_onset": "none, as they are those of the mean ε", "lowest_plasmon_eV": 17.29, "interband_onset_eV": null, "reflectance_percent": {"450 nm": 46, "550 nm": 46, "633 nm": 56, "650 nm": 58}, "permittivity_at_633_nm": {"ε1": -5.0, "ε2": 14}, "dip_in_reflectance": {"wavelength_nm": 510, "reflectance_percent": 45}, "interband_ε2": {"0.5 eV": 40, "0.75 eV": 45, "1 eV": 32, "1.25 eV": 26, "1.5 eV": 23, "2 eV": 13, "3 eV": 15, "5 eV": 10}, "plasmonic_quality_−ε1/ε2_at_633_nm": 0.35, "colour_CIELAB": {"L*": 75, "a*": 6, "b*": 2, "C*": 6}, "sunlight_absorbed_by_an_opaque_piece_percent": 40, "daylight_through_a_10_nm_film_percent": 32, "width_of_hyperbolic_range_eV": 0.0, "absorption_of_a_small_sphere_in_water_um2_per_um3": {"400 to 700 nm": 16, "700 to 1350 nm": 5.4}, "mean_interband_ε2_from_800_to_2500_nm": 33}, "ground_state": {"method": "r²SCAN", "program": "dft", "energy_above_hull_meV_per_atom": 90, "magnetic_order": "none"}, "notes_on_the_results": {"notes": ["The free electrons' plasma energy is 5.65 eV (5.6 across c and 5.8 along c). The mean ε₁ first rises through zero at 2.22 eV, but with an ε₂ of 13 that is too damped to count as a plasmon. The lowest zero that is sharp, or has little loss, is the plasmon at 17.29 eV.", "Up to 8 eV, the mean ε₂ of the transitions between bands has local peaks of 45 at 0.7 eV, 16 at 3.4 eV and 11 at 5.4 eV. It is already over 1 at 0.3 eV, the lowest energy that is looked at, so no onset is given. A clear window, in which it stays under 1 just above the plasmon, is looked for only where the plasmon lies under 5 eV.", "At 633 nm, depending on the polarisation, it reflects 59% across c and 51% along c, a contrast of 8 points.", "The absorption of a small sphere of it in water has no strong, clear peak between 0.5 and 5 eV, but rises to 44 μm² per μm³ by 5 eV. The sphere's plasmon needs ε₁ near −3.5 and a small ε₂.", "From 5.81 eV to 6.63 eV, ε₁ is negative for one polarisation and positive for another, and that is the widest of several such stretches. But to count as hyperbolic it has to be larger in size than ε₂ in both, and no such range is 0.05 eV wide. Within that stretch it comes nearest at 6.28 eV, where ε is −3.6 + 10i across c and 1.7 + 7.8i along c."]}, "run_times": {"this_property": ["r²SCAN single point with independent-particle optics (4 atoms, 864 k-points, 57 bands, k·p interpolation between the k-points): 38 s on 4 vCPUs (AMD EPYC)."]}}